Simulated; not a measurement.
{"formula": "TaMnRhGa", "space_group": "F-43m", "property": "relaxed structure and formation energy", "method": {"name": "r²SCAN", "program": "dft", "known_error": "On alloys and other crystals with few anions or none in our tests, it missed measured formation enthalpies by 0.05 eV per atom and volumes by 1.5% on average. Its competing phases and elements may have used any of our builds. Put on one zero, their energies agreed within 0.13 meV per atom in nine of ten, but about one magnetic run in fifty ended in another state."}, "notes": ["A learned potential took the relaxation's first steps, and DFT finished it. No distortion of lower symmetry was looked for, except any that an order of spins or orbitals brings, so the crystal may be unstable against one.", "The values with spin–orbit coupling rest on a further run, with no atom moved. All the others leave it out.", "The hull is built from a list of measured and predicted phases of these elements, in the same method. Most of those were relaxed by a learned potential and then loosely by DFT, which in a few left the potential's cell as it was.", "In our tests the cohesive energies of 22 transition metals missed by 0.4 eV per atom on average, and a compound carries its elements' errors in proportion.", "Our list of phases has no other structure of this formula, so none was compared.", "In an intermetallic compound, boride, carbide or silicide of a transition metal, the gap in r²SCAN can be too wide as well as too narrow."], "caution": "Some of these results are doubtful; see the notes after them.", "structure": {"cell": {"a": 6.056}, "sites": [["Ta", "4a", 0, 0, 0], ["Mn", "4c", 0.25, 0.25, 0.25], ["Rh", "4d", 0.75, 0.75, 0.75], ["Ga", "4b", 0.5, 0.5, 0.5]], "relaxed_in": "r²SCAN", "before_relaxation": {"source": "a calculated one from the Open Quantum Materials Database", "space_group": "F-43m", "cell": {"a": 6.101}, "sites": [["Ta", "4a", 0, 0, 0], ["Mn", "4c", 0.25, 0.25, 0.25], ["Rh", "4d", 0.75, 0.75, 0.75], ["Ga", "4b", 0.5, 0.5, 0.5]]}}, "values": {"formation_energy_eV_per_atom": -0.394, "energy_above_hull_meV_per_atom": 89, "cohesive_energy_eV_per_atom": 5.26, "band_gap_eV": 0.23, "gap_is_direct": false, "least_direct_gap_eV": 0.39, "density_g_per_cm3": 12.22, "volume_Å3_per_atom": 13.88, "magnetic_order": "none", "formation_energy_with_spin_orbit_eV_per_atom": -0.397, "band_gap_with_spin_orbit_eV": 0.15, "least_direct_gap_with_spin_orbit_eV": 0.34, "dimensions_of_bonding": 3, "is_polar": false, "nearest_neighbours_Å": {"Rh–Ga": 2.62, "Ta–Mn": 2.62}, "neighbours": {"Ta": "4 Mn at 2.62 Å, 4 Rh at 2.62 Å and 6 Ga at 3.03 Å", "Mn": "4 Ta at 2.62 Å, 4 Ga at 2.62 Å and 6 Rh at 3.03 Å", "Rh": "4 Ga at 2.62 Å, 4 Ta at 2.62 Å and 6 Mn at 3.03 Å", "Ga": "4 Rh at 2.62 Å, 4 Mn at 2.62 Å and 6 Ta at 3.03 Å"}, "lowest_mixture_of_other_formulas": [{"formula": "Ta3Ga2", "space_group": "P4/mbm", "share_of_atoms": 0.357, "formation_energy_eV_per_atom": -0.364, "structure_is_from": "the Materials Project"}, {"formula": "Mn3Rh", "space_group": "Pm-3m", "share_of_atoms": 0.286, "formation_energy_eV_per_atom": -0.331, "structure_is_from": "the Materials Project"}, {"formula": "MnRh3Ga2", "space_group": "P-3m1", "share_of_atoms": 0.214, "formation_energy_eV_per_atom": -0.729, "structure_is_by_analogy": true}, {"formula": "Rh2TaGa", "space_group": "I4/mmm", "share_of_atoms": 0.143, "formation_energy_eV_per_atom": -0.717, "structure_is_from": "OQMD"}], "energy_above_that_mixture_meV_per_atom": 89}, "notes_on_the_results": {"notes": ["With a gap as narrow as this crystal's, r²SCAN can put the wrong valley lowest, as it does in Ge.", "The formation energy is relative to bcc Ta, antiferromagnetic δ-Mn (lower in r²SCAN than its usual form), fcc Rh and α-Ga.", "This is the lowest state found from four collinear starts. With the two compared states relaxed and with the full k-points, the best magnetic state is antiferromagnetic, with moments of up to 3.0 μB, and lies 152 meV per Mn higher.", "The band gap is indirect, from Γ to X. The least direct gap lies at Γ."]}, "run_times": {"relaxation_and_ground_state": ["The learned potential PET-OMat, first guess at the structure, which DFT may not use (4 atoms): 11 s on 4 vCPUs (AMD EPYC).", "r²SCAN single point, 9 runs: from 4 s (4 atoms, 6×6×6 k-mesh, light settings) to 34 s (8 atoms, 720 k-points, spin-polarised) on 4 vCPUs (AMD EPYC), summing to 1.7 min.", "r²SCAN relaxation (4 atoms, 7×7×7 k-mesh, 5 steps): 8 s on 4 vCPUs (AMD EPYC).", "r²SCAN relaxation (8 atoms, 294 k-points, spin-polarised, 6 steps): 17 s on 16 vCPUs (AMD EPYC).", "r²SCAN single point (4 atoms, 8×8×8 k-mesh, spin-polarised, light settings): 11 s on 4 vCPUs (AMD EPYC).", "r²SCAN single point with band energies, 3 runs (4 atoms, 432 k-points): from 4 s (bands at 2 k-points) to 7 s (bands at 84 k-points) on 4 vCPUs (AMD EPYC), summing to 16 s.", "r²SCAN+SOC single point with band energies (4 atoms, 6×6×6 k-mesh, bands at 9 k-points): 8 s on 4 vCPUs (AMD EPYC).", "Together these used 15 vCPU-minutes."]}}